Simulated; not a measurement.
{"material": "Ag(001) on SrVO₃(110) (cubic perovskite structure)", "family": "metal films on metallic oxides", "design": {"metal": "Ag(001)", "substrate": "SrVO3(110)"}, "interface": "Ag(001) on SrVO₃(110) (cubic perovskite structure)", "metal_structure": "fcc", "model": "A clean film on a clean face, at 0 K. It is strained to a common cell with at least six of its atoms to a layer, and never to a smaller one or a multiple of that, even where the two lattices match, so it usually meets the face at many different sites. The work of adhesion is the work to part them, or twice the metal's surface energy if that is less. The contact angle follows from it by the Young–Dupré equation.", "method": "r²SCAN+rVV10 with PAW at 450 eV, in the DFT code. The learned potential PET-MAD searched for the face's reconstruction and the film's placing, and DFT relaxed the lowest that it found, with the ceramic's lower half held and the film's outer layers rigid. There is no dipole correction. Each material's crystal and surface energy, and an insulator's band edges, were calculated once beforehand, and aren't among this design's timed runs.", "check_against_measurements": {"summary": "No measurement of wetting was found for these crystals, so the values are unchecked. On insulating oxides and halides, the same method's changes were 0.73 J/m² off, against 0.84 for predicting none.", "properties": {}}, "warnings": ["This face is polar, so half of its outermost plane was moved to the slab's other side. A real one may be compensated otherwise."], "caution": "Some of these results are doubtful; see the notes after them.", "work_of_adhesion_J_per_m2": 0.75, "work_to_part_J_per_m2": 0.75, "work_to_part_before_sides_relax_J_per_m2": 0.8, "work_to_part_by_PET_MAD_J_per_m2": 0.49, "given_back_as_sides_relax_J_per_m2": {"film": 0.0, "ceramic": 0.05}, "contact_angle_degrees": 115, "metal_surface_energy_J_per_m2": 1.29, "ceramic_surface_energy_mean_of_both_faces_J_per_m2": 1.66, "first_layer_above_highest_ceramic_atom_angstrom": 2.08, "first_layer_to_nearest_ceramic_atom": {"Ag–O": {"least_angstrom": 2.24, "mean_angstrom": 2.93, "film_atoms": 8, "film_atoms_near_the_least": 3, "near_means_within_angstrom": 0.35}, "Ag–V": {"least_angstrom": 3.54, "mean_angstrom": 3.73, "film_atoms": 8, "film_atoms_near_the_least": 6, "near_means_within_angstrom": 0.35}, "Ag–Sr": {"least_angstrom": 3.54, "mean_angstrom": 3.7, "film_atoms": 8, "film_atoms_near_the_least": 6, "near_means_within_angstrom": 0.35}}, "in_the_top_angstrom_of_a_cell_of_the_bare_face": "1 O", "area_angstrom2": 61.8, "film_principal_strains": [-0.0064, -0.0632], "angle_as_laid_between_film_shortest_in_plane_bond_and_face_shortest_repeat_degrees": 0.0, "k_mesh": [5, 2, 1], "crystals": ["SrVO₃ is indexed in Pm-3m, with a = 3.818 Å, as DFT relaxed it. It started from the Crystallography Open Database's entry 1512117, which PET-MAD relaxed first."], "structure_relaxed_by_PET_MAD": {"cell_angstrom": [[-5.399, 0.0, 0.0], [0.0, -11.453, 0.0], [0.0, 0.0, 30.196]], "elements": ["O", "O", "O", "V", "V", "V", "O", "O", "O", "Sr", "Sr", "Sr", "O", "O", "O", "O", "O", "O", "V", "V", "V", "O", "O", "O", "Sr", "Sr", "Sr", "O", "O", "O", "O", "O", "O", "V", "V", "V", "O", "O", "O", "Sr", "Sr", "Sr", "O", "O", "O", "O", "O", "O", "V", "V", "V", "O", "O", "O", "Sr", "Sr", "Sr", "O", "O", "O", "Ag", "Ag", "Ag", "Ag", "Ag", "Ag", "Ag", "Ag", "Ag", "Ag", "Ag", "Ag", "Ag", "Ag", "Ag", "Ag", "Ag", "Ag", "Ag", "Ag", "Ag", "Ag", "Ag", "Ag", "Ag", "Ag", "Ag", "Ag", "Ag", "Ag", "Ag", "Ag"], "positions_angstrom": [[-1.288, -5.726, 5.5], [-1.288, -1.908, 5.5], [-1.288, -9.543, 5.5], [-2.525, -5.718, 6.653], [-2.525, -1.9, 6.653], [-2.525, -9.536, 6.653], [-2.823, -7.637, 6.605], [-2.823, -3.819, 6.605], [-2.823, -0.001, 6.605], [-0.014, -7.632, 6.672], [-0.014, -3.814, 6.672], [-0.014, -11.45, 6.672], [-1.47, -5.727, 8.088], [-1.47, -1.909, 8.088], [-1.47, -9.545, 8.088], [-4.181, -5.727, 7.831], [-4.181, -1.909, 7.831], [-4.181, -9.544, 7.831], [-0.019, -5.728, 9.356], [-0.019, -1.91, 9.356], [-0.019, -9.545, 9.356], [-0.011, -7.635, 9.327], [-0.011, -3.817, 9.327], [-0.011, -11.453, 9.327], [-2.765, -7.636, 9.336], [-2.765, -3.818, 9.336], [-2.765, -11.453, 9.336], [-4.049, -5.727, 10.686], [-4.049, -1.909, 10.686], [-4.049, -9.545, 10.686], [-1.35, -5.727, 10.686], [-1.35, -1.909, 10.686], [-1.35, -9.545, 10.686], [-2.715, -5.724, 12.033], [-2.715, -1.909, 12.034], [-2.721, -9.544, 12.034], [-2.7, -7.635, 12.059], [-2.702, -3.816, 12.058], [-2.701, -0.001, 12.058], [-0.056, -7.636, 12.036], [-0.053, -3.816, 12.041], [-0.056, -0.002, 12.037], [-1.452, -5.718, 13.547], [-1.44, -1.91, 13.552], [-1.46, -9.547, 13.555], [-4.14, -5.727, 13.305], [-4.124, -1.908, 13.328], [-4.156, -9.546, 13.291], [-5.249, -5.724, 14.71], [-5.249, -1.908, 14.724], [-5.252, -9.544, 14.71], [-0.074, -7.631, 14.748], [-0.06, -3.819, 14.753], [-0.064, 0.003, 14.758], [-2.688, -7.629, 14.766], [-2.681, -3.815, 14.78], [-2.691, -11.457, 14.764], [-3.997, -5.73, 15.918], [-4.03, -1.909, 15.975], [-3.968, -9.534, 15.879], [-3.85, -14.967, 18.111], [-3.809, -12.13, 18.093], [-3.777, -9.268, 18.105], [-3.824, -17.847, 18.098], [-6.581, -13.785, 18.046], [-6.527, -10.924, 18.069], [-6.507, -8.052, 18.062], [-6.566, -16.639, 18.043], [-5.496, -15.339, 20.356], [-5.474, -12.478, 20.352], [-5.467, -9.608, 20.355], [-5.477, -6.742, 20.354], [-2.793, -16.297, 20.376], [-2.774, -13.428, 20.395], [-2.774, -10.577, 20.376], [-2.79, -7.712, 20.358], [-4.125, -14.42, 22.659], [-4.125, -11.557, 22.659], [-4.125, -8.693, 22.659], [-4.125, -17.283, 22.659], [-6.825, -14.42, 22.659], [-6.825, -11.557, 22.659], [-6.825, -8.693, 22.659], [-6.825, -17.283, 22.659], [-5.475, -15.852, 24.696], [-5.475, -12.988, 24.696], [-5.475, -10.125, 24.696], [-5.475, -7.262, 24.696], [-2.776, -15.852, 24.696], [-2.776, -12.988, 24.696], [-2.776, -10.125, 24.696], [-2.776, -7.262, 24.696]]}, "structure_relaxed_by_DFT": {"cell_angstrom": [[-5.399, 0.0, 0.0], [0.0, -11.453, 0.0], [0.0, 0.0, 30.196]], "elements": ["O", "O", "O", "V", "V", "V", "O", "O", "O", "Sr", "Sr", "Sr", "O", "O", "O", "O", "O", "O", "V", "V", "V", "O", "O", "O", "Sr", "Sr", "Sr", "O", "O", "O", "O", "O", "O", "V", "V", "V", "O", "O", "O", "Sr", "Sr", "Sr", "O", "O", "O", "O", "O", "O", "V", "V", "V", "O", "O", "O", "Sr", "Sr", "Sr", "O", "O", "O", "Ag", "Ag", "Ag", "Ag", "Ag", "Ag", "Ag", "Ag", "Ag", "Ag", "Ag", "Ag", "Ag", "Ag", "Ag", "Ag", "Ag", "Ag", "Ag", "Ag", "Ag", "Ag", "Ag", "Ag", "Ag", "Ag", "Ag", "Ag", "Ag", "Ag", "Ag", "Ag"], "positions_angstrom": [[-1.288, -5.726, 5.5], [-1.288, -1.908, 5.5], [-1.288, -9.543, 5.5], [-2.525, -5.718, 6.653], [-2.525, -1.9, 6.653], [-2.525, -9.536, 6.653], [-2.823, -7.637, 6.605], [-2.823, -3.819, 6.605], [-2.823, -0.001, 6.605], [-0.014, -7.632, 6.672], [-0.014, -3.814, 6.672], [-0.014, -11.45, 6.672], [-1.47, -5.727, 8.088], [-1.47, -1.909, 8.088], [-1.47, -9.545, 8.088], [-4.181, -5.727, 7.831], [-4.181, -1.909, 7.831], [-4.181, -9.544, 7.831], [-0.019, -5.728, 9.356], [-0.019, -1.91, 9.356], [-0.019, -9.545, 9.356], [-0.011, -7.635, 9.327], [-0.011, -3.817, 9.327], [-0.011, -11.453, 9.327], [-2.765, -7.636, 9.336], [-2.765, -3.818, 9.336], [-2.765, -11.453, 9.336], [-4.049, -5.727, 10.686], [-4.049, -1.909, 10.686], [-4.049, -9.545, 10.686], [-1.35, -5.727, 10.686], [-1.35, -1.909, 10.686], [-1.35, -9.545, 10.686], [-2.716, -5.728, 12.028], [-2.714, -1.91, 12.026], [-2.714, -9.545, 12.025], [-2.704, -7.637, 12.047], [-2.705, -3.817, 12.047], [-2.704, -0.001, 12.045], [-0.051, -7.633, 12.034], [-0.05, -3.812, 12.037], [-0.051, 0.002, 12.036], [-1.466, -5.727, 13.523], [-1.451, -1.909, 13.528], [-1.458, -9.552, 13.525], [-4.176, -5.728, 13.263], [-4.15, -1.906, 13.304], [-4.162, -9.549, 13.284], [-5.25, -5.7, 14.704], [-5.254, -1.882, 14.722], [-5.25, -9.52, 14.71], [-0.084, -7.641, 14.752], [-0.08, -3.827, 14.754], [-0.088, -0.003, 14.767], [-2.677, -7.632, 14.749], [-2.679, -3.808, 14.747], [-2.686, -11.451, 14.734], [-3.919, -5.732, 15.814], [-3.991, -1.91, 15.916], [-3.961, -9.555, 15.868], [-4.062, -14.484, 18.0], [-4.05, -11.617, 18.01], [-4.033, -8.751, 18.024], [-4.1, -17.347, 18.042], [-6.752, -14.305, 17.982], [-6.734, -11.449, 18.008], [-6.728, -8.586, 17.981], [-6.799, -17.167, 17.948], [-5.413, -15.829, 20.113], [-5.399, -12.969, 20.133], [-5.388, -10.109, 20.13], [-5.409, -7.246, 20.124], [-2.721, -15.823, 20.115], [-2.698, -12.965, 20.128], [-2.688, -10.107, 20.129], [-2.7, -7.24, 20.112], [-4.051, -14.402, 22.282], [-4.051, -11.539, 22.282], [-4.051, -8.675, 22.282], [-4.051, -17.265, 22.282], [-6.751, -14.402, 22.282], [-6.751, -11.539, 22.282], [-6.751, -8.675, 22.282], [-6.751, -17.265, 22.282], [-5.401, -15.834, 24.32], [-5.401, -12.97, 24.32], [-5.401, -10.107, 24.32], [-5.401, -7.244, 24.32], [-2.702, -15.834, 24.32], [-2.702, -12.97, 24.32], [-2.702, -10.107, 24.32], [-2.702, -7.244, 24.32]]}, "notes_on_the_results": {"known_limit": "The work to part is the strained film's, while the metal's surface energy is the unstrained one. The contact angle, the cap on the work of adhesion and any interface energy therefore mix the two, and may be biased where the strain changes the film's area by over 5%, as it does in this cell. The size of that bias wasn't calculated. There is no Hubbard U, and no spin unless the metal is a magnet, so the oxide's metal ions at the cut face may be poorly described. "}, "run_times": ["search of a film's placings with PET-MAD (92 atoms): 124 s on 16 vCPUs (AMD EPYC).", "r²SCAN+rVV10 relaxation of a slab, 5 runs (32 to 92 atoms): 36 to 706 s each on 16 vCPUs (AMD EPYC)."]}